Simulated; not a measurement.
{"formula": "La4Cu6MnS10", "space_group": "P-1", "property": "a calculation that gave no result", "of": "a U for most anions' p and metals' d shells, and the gap", "method": {"name": "ACBN0, starting from the crystal as relaxed in r²SCAN", "program": "Octopus 16.4", "in_general": "ACBN0 gives most anions' p shells and most metals' filled or filling d shells a U, from their Hartree–Fock energy, self-consistently in PBEsol without spin–orbit coupling. Its orbitals aren't orthogonalised, which can change gaps by 1 eV. A magnet starts from its ground state's order, and its orbitals' states aren't searched. On 67 crystals, four magnetic, our tests missed measured gaps by 0.5 eV on average, and by up to 2.4. Our own scripts read the gaps from them."}, "notes": ["Its times may leave out other runs that it had begun."], "structure": {"cell": {"a": 6.604, "b": 7.301, "c": 8.822, "alpha": 83.56, "beta": 74.3, "gamma": 89.86}, "sites": [["La", "2i", 0.2234, 0.426, 0.6722], ["La", "2i", 0.4421, 0.0899, 0.2523], ["Cu", "2i", 0.057, 0.8391, 0.5492], ["Cu", "2i", 0.1671, 0.4041, 0.0734], ["Cu", "2i", 0.2764, 0.7039, 0.1543], ["Mn", "1a", 0, 0, 0], ["S", "2i", 0.0293, 0.9142, 0.283], ["S", "2i", 0.1802, 0.4069, 0.3315], ["S", "2i", 0.1804, 0.6924, 0.9187], ["S", "2i", 0.372, 0.2056, 0.9258], ["S", "2i", 0.41, 0.7707, 0.4997]], "relaxed_in": "r²SCAN", "starting_structure": "a measured one from the Crystallography Open Database"}, "notes_on_the_results": {"notes": ["It was stopped before it finished."]}, "run_times": {"this_calculation": ["Octopus, PBEsol ACBN0 self-consistent DFT+U ground state, unfinished (42 atoms, 2×2×2 k-mesh, 44×56×74 real-space grid, spin-polarised): 37 min on 60 vCPUs (Intel Xeon)."]}}